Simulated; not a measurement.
{"formula": "NiCoSb2S2", "space_group": "P2_1", "property": "Mössbauer parameters", "of": {"nucleus": "121Sb"}, "method": {"name": "r²SCAN", "program": "dft", "known_error": "In our tests its isomer shifts missed 16 measured ones by 0.5 mm/s on average, and its quadrupole couplings missed 83 measured ones of various elements, three of them Sb's, by 10% in the median."}, "notes": ["The parameters are for atoms at rest. Velocities are for the γ ray of 37.13 keV. The coupling is eQVzz, for the ground level's tabulated quadrupole moment Q of −543 mb (Stone, IAEA, INDC(NDS)-0833, 2021). A site's number counts its element's sites in the structure's order.", "The hyperfine field rests on the calculated magnetic order, leaves out its orbital and dipolar parts, and isn't given as a value. At Sb in Pd₂MnSb it was 15% too large (Phys. Rev. C 13, OSTI 7362589).", "The isomer shift is against InSb, from the density at the nucleus by a straight line that is fitted to the measured shifts of 16 sites. In our tests that line put InSb itself at +0.47 mm/s, and not at zero. How well it ranks similar crystals hasn't been tested.", "Spin–orbit coupling is left out, which can move the gradients at and beside Sb. In our tests it moved some heavy elements' by next to nothing, and Bi's in Bi₂Se₃ by over half.", "The gradients are those of the magnetic state, whose order, uneven filling of the orbitals or slight distortion can give a site a gradient or an asymmetry that the structure's symmetry forbids.", "The remaining notes are on the crystal's structure and ground state.", "r²SCAN can give a metal moments that are too large, or that the real one lacks, and can choose the wrong order."], "structure": {"cell": {"a": 5.905, "b": 5.903, "c": 5.901, "beta": 89.97}, "sites": [["Ni", "2a", 0.0175, 0, 0.2324], ["Co", "2a", 0.4843, 0.0338, 0.7333], ["Sb", "2a", 0.1299, 0.3937, 0.3744], ["Sb", "2a", 0.3781, 0.6462, 0.8781], ["S", "2a", 0.1247, 0.1356, 0.8661], ["S", "2a", 0.385, 0.8959, 0.3733]], "relaxed_in": "r²SCAN", "starting_structure": "a calculated one from the Materials Project"}, "values": {"sites": {"Sb1": {"isomer_shift_mm_per_s": -1.96, "quadrupole_coupling_mm_per_s": -15.19, "Vzz_1e21_V_per_m2": 34.6, "asymmetry": 0.46, "Vzz_axis": "towards a neighbouring S", "contact_hyperfine_field_T": null}, "Sb2": {"isomer_shift_mm_per_s": -1.58, "quadrupole_coupling_mm_per_s": -16.18, "Vzz_1e21_V_per_m2": 36.9, "asymmetry": 0.4, "Vzz_axis": "towards a neighbouring S", "contact_hyperfine_field_T": null}}, "mean_isomer_shift_mm_per_s": -1.77}, "ground_state": {"method": "r²SCAN", "program": "dft", "energy_above_hull_meV_per_atom": 20, "magnetic_order": "ferromagnetic"}, "notes_on_the_results": {"notes": ["At Sb1 the calculation gives a contact hyperfine field of +63.0 T, counted as positive along the crystal's net spin moment.", "At Sb2 the calculation gives a contact hyperfine field of +37.2 T, counted as positive along the crystal's net spin moment.", "By Löwdin's projections, Sb1's valence shell holds 1.76 s and 3.04 p electrons, of which the p orbital along the axis of Vzz holds 0.77 electrons, and the two across it 1.14 each on average; Sb2's valence shell holds 1.75 s and 3.07 p electrons, of which the p orbital along the axis of Vzz holds 0.77 electrons, and the two across it 1.15 each on average. These counts move charge from anions to cations, so they compare only between sites with like neighbours, and to about 0.03 electron. In our tests such counts followed large changes of a gradient, but not always those of about 10%. In a few test crystals an s electron was worth about −19 mm/s of shift, and a p electron +1."]}, "run_times": {"this_property": ["r²SCAN single point with electric field gradients, 2 runs (12 atoms, spin-polarised): 2.1 min (420 k-points) and 3.4 min (896 k-points) on 16 vCPUs (AMD EPYC).", "r²SCAN single point (12 atoms, 432 k-points, spin-polarised): 2.0 min on 16 vCPUs (AMD EPYC).", "Together these used 2.0 vCPU-hours."]}}